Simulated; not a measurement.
{"formula": "CaZn6Al", "space_group": "P4/mmm", "property": "electric field gradients and quadrupole couplings", "method": {"name": "r²SCAN", "program": "dft", "known_error": "In our tests on 74 crystals, 83 quadrupole couplings of various elements lay typically 10% from the measured ones, and within 25% four times in five, though small ones can be far off."}, "notes": ["The gradients are for atoms at rest. Vzz is the tensor's principal value of largest size. A coupling is the size of eQVzz/h, for the isotope's tabulated quadrupole moment Q (Stone, IAEA, INDC(NDS)-0833, 2021). A site's number counts its element's sites in the structure's order."], "caution": "Some of these results are doubtful; see the notes after them.", "structure": {"cell": {"a": 4.177, "c": 8.304}, "sites": [["Ca", "1a", 0, 0, 0], ["Zn", "2h", 0.5, 0.5, 0.1479], ["Zn", "4i", 0, 0.5, 0.3211], ["Al", "1b", 0, 0, 0.5]], "relaxed_in": "r²SCAN", "starting_structure": "a calculated one from the Alexandria database"}, "values": {"sites": {"Ca": {"Vzz_1e21_V_per_m2": 1.22, "asymmetry": 0.0, "isotope": "43Ca", "quadrupole_coupling_size_MHz": 1.2, "highest_NQR_line_MHz": 0.257}, "Zn1": {"Vzz_1e21_V_per_m2": -3.38, "asymmetry": 0.0, "isotope": "67Zn", "quadrupole_coupling_size_MHz": 9.97, "highest_NQR_line_MHz": 2.99}, "Zn2": {"Vzz_1e21_V_per_m2": 0.78, "asymmetry": 0.58, "isotope": "67Zn", "quadrupole_coupling_size_MHz": 2.3, "highest_NQR_line_MHz": 0.652}, "Al": {"Vzz_1e21_V_per_m2": 1.11, "asymmetry": 0.0, "Vzz_axis": "along c", "isotope": "27Al", "quadrupole_coupling_size_MHz": 3.93, "highest_NQR_line_MHz": 1.18}}}, "ground_state": {"method": "r²SCAN", "program": "dft", "energy_above_hull_meV_per_atom": 134, "magnetic_order": "none"}, "notes_on_the_results": {"notes": ["By Löwdin's projections, Al's p orbital along the axis of Vzz holds 1.11 electrons, and the two across it 1.21 each on average. These counts move charge from anions to cations, so they compare only between sites with like neighbours, and to about 0.03 electron. In our tests an imbalance of under 0.2 electron followed the gradient poorly.", "At Ca, Zn1 and Zn2, a coarser mesh of k-points may change the gradient by up to a quarter, or by 0.04 × 10²¹ V/m² where it is small."]}, "run_times": {"this_property": ["r²SCAN single point with electric field gradients (8 atoms, 2,700 k-points): 8 s on 16 vCPUs (AMD EPYC).", "r²SCAN single point with electric field gradients (8 atoms, 1,280 k-points): 21 s on 4 vCPUs (Intel Xeon).", "r²SCAN single point (8 atoms, 576 k-points): 17 s on 4 vCPUs (Intel Xeon).", "Together these used 4.7 vCPU-minutes."]}}